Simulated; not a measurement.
{"fragment": "MoN(CO)2", "formula": "MoC2NO2", "face": "Mo(110)", "about": "Part of a network of reactions for the thermal atomic layer deposition of Mo on itself. The slab was cut from the crystal at rev-vdW-DF2's lattice (a = 3.149 Å), and is 6.7 Å thick, with its lowest 50% of atoms held. In rev-vdW-DF2's tests of this slab with Cl, CO and an adatom, a finer k-mesh than the energies' moved an energy of adsorption by up to 0.03 eV (1.5%), a wider cell (where the site was the same) by 0.02 eV (0.8%), and more held layers by 0.02 eV (0.9%), where the percentages are of those energies' mean size. ", "method": "Plane-wave PAW DFT. rev-vdW-DF2 made the structures and vibrations, from starts that learned potentials proposed, and r²SCAN+rVV10, optB88-vdW and RPBE are single points on those structures. optB88-vdW is close kin to rev-vdW-DF2, so their agreement shows little, and RPBE has no dispersion, so it binds large fragments too weakly. A star marks what is adsorbed. Each fragment is alone in its cell on a clean face, where a film that grows is crowded and rough. Energies are electronic, with no zero-point energy unless they say so. The slab is Mo64, with its lowest 32 atoms held, in a cell of 1.12 nm² by 22.5 Å, with a dipole correction. Its k-mesh is 2×2 shifted for structures and 3×3 for energies, which are extrapolated from a Gaussian smearing of 0.2 eV. Each energy had a search for lower electronic states. rev-vdW-DF2's also tested for a magnet, and the other methods have spin only where it found one. Free molecules and solids were relaxed in rev-vdW-DF2 too, in cells and meshes of their own, and each method has one cutoff for them and the slab. Atoms count as bonded within 1.22 times the sum of their covalent radii plus 0.1 Å, and hollows of different stacking aren't told apart. Wavenumbers are with the slab held still, so by the reduced mass the stretch of a bond to one of its atoms is too low, by up to about half where that atom is much the lighter.", "search": "The learned potential PET-MAD relaxed 112 starts, which were made by docking it at random sites. It then tried 96 changes to the lowest. Another learned potential relaxed 144 more starts. DFT relaxed 5 of the proposed structures.", "known_errors": ["Against 9 binding energies of H, O and small molecules on Ru, Rh and Ir, derived from measurements, the mean absolute error was 0.33 eV (29% of the mean size) in rev-vdW-DF2, 0.49 (43%) in r²SCAN+rVV10, 0.33 (29%) in optB88-vdW and 0.29 (25%) in RPBE. In rev-vdW-DF2, all of them were too strong. RPBE's error is mostly that of NH₃ and two alkanes, which it binds too weakly or not at all. In rev-vdW-DF2, 7 differences between them of over 0.2 eV (0.61 on average) were 25% off, and 100% had the right sign. So rev-vdW-DF2 missed our pass mark (0.2 eV and 25%, with differences under 50% off and 85% right in sign). Trends between faces are barely tested. No measured case had a halogen, a precursor or a large ligand, or was on Mo or a compound.", "In all 26 whole reactions that were checked against tabulated enthalpies (of metal halides, carbonyls and RuO₄), all four methods put the way from the gaseous precursor to the film too far uphill, by a mean 1.6 to 1.9 eV a molecule (47% to 57% of the mean size). Their spread doesn't show this error, and how it's shared among the steps is unknown.", "A random 75 early fragments were searched again, about three times as hard and from another seed. In rev-vdW-DF2 that found a state over 0.1 eV lower (3% of a mean formation energy) in 6 of them, by at most 0.8 eV. The larger ones among them had had about 50 to 65 starts on PET-MAD, where later ones have 112."], "first_starts_that_became_something_else_on_PET-MAD": {"MoN(CO)* + CO*": 4}, "formation_energy_eV": {"reaction": "Mo(solid) + 2 CH4(g) + 2 H2O(g) + NH3(g) → MoN(CO)2* + 7.5 H2(g)", "rev-vdW-DF2": 0.81, "r²SCAN+rVV10": 1.16, "optB88-vdW": 0.68, "RPBE": 2.29, "range": "1.61 eV, 130% of their mean size (0.48 eV without RPBE)", "signs": "agree"}, "in_rev-vdW-DF2": {"bonded": "Mo to 4 Mo; C to 3 Mo (×2); O to 1 Mo; N to 3 Mo", "bonds_to_the_slab_Å": {"Mo1–Mo(s)": [2.5, 2.63, 2.81, 3.07], "C2–Mo(s)": [2.15, 2.25, 2.31], "C4–Mo(s)": [2.18, 2.23, 2.28], "O5–Mo(s)": [2.11], "N6–Mo(s)": [2.06, 2.07, 2.09]}, "own_bonds_Å": {"Mo1–C2": 2.33, "Mo1–O3": 2.08, "C2–O3": 1.31, "Mo1–C4": 2.08, "C4–O5": 1.3, "Mo1–N6": 2.11}, "bader_charge_e": -2.57, "bader_charges_e": {"Mo1": 1.02, "C2": -0.09, "O3": -1.06, "C4": -0.08, "O5": -1.05, "N6": -1.31}, "work_function_eV": {"clean": 4.84, "with_it": 4.92}, "d_band_centre_of_the_bonded_atoms_when_clean_eV": -0.21, "largest_move_of_a_slab_atom_Å": 0.22, "wavenumbers_cm-1": "127 135 139 160 171 210 308 310 337 366 377 411 418 483 509 516 1166 1209", "poses_and_their_eV_above_it_on_the_structures_mesh": [["Mo to 4 Mo; C to 3 Mo (×2); O to 1 Mo; N to 3 Mo", 0.0], ["Mo to 4 Mo; C to 3 Mo (×2); O to 2 Mo; N to 3 Mo", 0.02], ["Mo to 3 Mo; C to 3 Mo (×2); O to 2 Mo; N to 3 Mo", 0.02], ["Mo to 4 Mo; C to 3 Mo (×2); O to 2 Mo; N to 3 Mo", 0.08]], "structure_Å": "Mo1 0.00 0.00 1.95; C2 -0.63 2.21 1.57; O3 -0.56 1.80 2.82; C4 2.02 0.31 1.57; O5 2.99 0.92 2.19; N6 0.11 -2.00 1.31; Mo(s) -1.25 -1.21 -0.02; Mo(s) -2.04 1.31 0.08; Mo(s) 1.72 -1.33 0.17; Mo(s) 0.75 1.31 -0.04; Mo(s) -0.19 3.76 0.15; Mo(s) 3.45 1.28 0.17; Mo(s) -0.12 -3.72 0.17"}, "run_times": ["a search for a fragment's poses with the learned potential PET-MAD (70 atoms): 511 s on 16 vCPUs (AMD EPYC).", "relaxations with a learned potential, and not DFT (70 atoms): 14 s on one shared H100.", "rev-vdW-DF2 relaxation of a slab, 6 runs (64 to 70 atoms): 29 to 216 s each on 16 vCPUs (AMD EPYC).", "rev-vdW-DF2 single point on a slab, with a search for lower electronic states, 4 runs (64 to 70 atoms): 19 to 414 s each on 16 vCPUs (AMD EPYC).", "r²SCAN+rVV10 single point on a slab, with a search for lower electronic states, 2 runs (64 to 70 atoms): 123 to 193 s each on 16 vCPUs (AMD EPYC).", "optB88-vdW single point on a slab, with a search for lower electronic states, 2 runs (64 to 70 atoms): 37 to 78 s each on 16 vCPUs (AMD EPYC).", "RPBE single point on a slab, with a search for lower electronic states, 2 runs (64 to 70 atoms): 32 to 54 s each on 16 vCPUs (AMD EPYC).", "rev-vdW-DF2 force constants of an adsorbate by finite differences in the DFT code (70 atoms): 854 s on 16 vCPUs (AMD EPYC)."]}